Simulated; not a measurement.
{"formula": "La3Ga5SnO14", "space_group": "P321", "property": "point defect", "of": {"defect": "Mg on Ga's site", "site": ["Ga", "3f", 0.7558, 0, 0.5]}, "method": {"name": "r²SCAN supercell at one k-point, searched from several starting structures in PBEsol, relaxed in VASP, given its energies by single points in our DFT code, corrected for its size, and set against HSE06's band edges", "program": "VASP 6.6.1 for the supercells' structures, with our DFT code for their energies, our DFT code for the band edges and the permittivity, and pydefect 0.10.1 for the correction", "known_error": "Twenty-four acceptors' levels were 0.26 eV from measured ones on average, and mostly too deep; formation energies were 0.5 eV off for Schottky and Frenkel pairs, nearly all in halides, and a like calculation of neutral oxygen vacancies was 0.8 eV off. All those tests but the oxygen vacancies' had VASP's energies for the supercells, and not our DFT code's. The cells weren't relaxed again in our DFT code, which would usually change the energies only slightly. A capture's relaxation and emission peak are more sensitive to that."}, "notes": ["Charges from +1 to −1 were calculated, in a supercell of 69 atoms whose images lie 9.8 Å apart. There, at one mean-value k-point, away from Γ, VASP relaxed 13 defect structures with PBEsol, and then, with r²SCAN, the best at each charge that the defect held. A relaxation stops, often at its first step in the second functional, once it is predicted to gain under 4 meV more in the first or 8 meV in the second, and that gain is counted. One that runs out of steps may have up to 50 meV left. The size correction (after Kumagai and Oba) uses a static permittivity taken as 19 to 112 by axis. In our DFT code's perturbation theory with r²SCAN a polar vibration is imaginary, at 20i cm⁻¹, so the crystal has no static permittivity of its own, and that vibration is taken as real and very soft. Of two sites it is on the one that is lowest at a charge of −1, by 0.21 eV in PBEsol. Its other charges were started only there, and on another site its levels may differ.", "The remaining notes are on the crystal's structure and ground state.", "The gap in r²SCAN is typically 20 to 30% too narrow, by our tests."], "caution": "Some of these results are doubtful; see the notes after them.", "structure": {"cell": {"a": 8.281, "c": 5.167}, "sites": [["La", "3e", 0.4279, 0, 0], ["Ga", "2d", "1/3", "2/3", 0.4697], ["Ga", "3f", 0.7558, 0, 0.5], ["Sn", "1a", 0, 0, 0], ["O", "2d", "1/3", "2/3", 0.8191], ["O", "6g", 0.0828, 0.2266, 0.7585], ["O", "6g", 0.147, 0.6886, 0.3049]], "relaxed_in": "r²SCAN", "starting_structure": "a measured one from the Crystallography Open Database"}, "values": {"host_band_gap_eV": 5.18, "stable_charges": [1, 0, -1], "transition_levels": [{"charges": "+1/0", "above_valence_band_eV": 0.81, "below_conduction_band_eV": 4.37}, {"charges": "0/-1", "above_valence_band_eV": 1.1, "below_conduction_band_eV": 4.08}], "formation_energy_with_fermi_level_at_valence_band_top_eV": {"+1": null, "0": 2.59, "-1": 3.69}, "formation_energy_with_fermi_level_in_mid_gap_eV": 1.1, "growth_for_these_energies": {"favours_the_defect": "most", "chemical_potentials_from_elements_at_0_K_eV": {"Mg": -5.15, "Ga": -3.6}, "in_equilibrium_with": ["O₂ gas at 1000 K and 1 bar", "solid La₂Sn₂O₇ from the Materials Project", "solid LaGaO₃ from the Materials Project", "solid MgGa₂O₄ from OQMD"]}, "unpaired_electrons": {"+1": null, "0": 1, "-1": 0}, "capture_of_a_carrier": {"charge_before": 0, "captures": "electron", "zero_phonon_line_eV": 4.08, "relaxation_energy_eV": 1.1, "mean_phonon_energy_meV": 51, "huang_rhys_factor": 21.4, "classical_barrier_to_nonradiative_capture_eV": 2.02, "emission_peak_if_radiative_eV": 2.98, "emission_width_at_300_K_eV": 0.64}}, "ground_state": {"method": "r²SCAN", "program": "our DFT code", "energy_above_hull_meV_per_atom": 0, "magnetic_order": "none"}, "notes_on_the_results": {"notes": ["By its imaginary polar vibration the perfect crystal would distort at 0 K, and these numbers are for the undistorted form.", "Aligned by the mean electrostatic potential, HSE06's valence-band top lies 0.77 eV below r²SCAN's, and its conduction-band bottom 0.30 eV above r²SCAN's, whose gap is 4.11 eV with the supercell's settings. These values leave out spin–orbit coupling, which hardly changes the ground state's gap. Unless it is said below, a deep level stays put while those edges move, so its depth changes by that edge's shift.", "The formation energies and levels are from single points in our DFT code with r²SCAN, at the same k-point, on the structures that VASP relaxed: the perfect cell's and the defect's at charges of +1, 0 and −1. The elements' energies are our DFT code's too, as the chemical potentials are. The structures, the spins, the orbitals that decide which states count and the relaxation that follows a capture are VASP's. So are r²SCAN's own gap and band edges above, and the energy by which the perfect crystal traps a carrier, which therefore compares only roughly with the energies here.", "At a charge of −1, it has 4 O at 1.95 to 1.98 Å, where Ga had 4 O at 1.85 Å. At a charge of 0, with one unpaired electron and 63% of the atoms' spin on one O, it has 5 O at 1.95 to 2.32 Å, where Ga had 4 O at 1.85 Å. At a charge of +1, it has 5 O at 1.91 to 2.30 Å, where Ga had 4 O at 1.85 Å, and lies 0.5 Å off the site, and one O atom has moved 1.0 Å off its site, and two O have formed a bond of 1.51 Å.", "At a charge of 0 the defect can capture an electron from the conduction-band bottom, which frees 4.08 eV. The atoms then move, by 3.4 amu^½ Å in mass-weighted distance, and give 1.10 eV to phonons, so the emission peaks at 2.98 eV. Of that relaxation, 0.41 eV is the correction for the cell's size, mostly for the ions' polarisation beyond it. The motion and its forces are only those within the cell. By the forces that set off that motion, the phonons' mean energy is 51 meV, and so the Huang–Rhys factor is 21. That makes the band 0.56 eV wide at half its height in the cold, and 0.64 eV at 300 K. The two states' parabolas cross 2.0 eV up, which is the classical barrier to capture without light. Any error in HSE06's gap passes into these energies. Stiff modes rule the phonons' mean energy, so the Huang–Rhys factor is a lower bound. In our tests in GaN, this method's emission peaks were 0.15 to 0.9 eV too low.", "O₂ is taken as no richer than at 1000 K and 1 bar, and all else is at 0 K. With the Fermi level less than 1.49 eV below the conduction-band bottom its energy is below zero, so it would form until it had pushed the Fermi level back.", "By this method, the last hole at a charge of +1 is bound hardly more deeply, if at all, than one that traps itself in the perfect crystal, which gains 0.78 eV with its self-interaction avoided. So it may belong or pass to the host, and that charge may not be stable. This Mg has no valence electron left to give once the defect's charge is −1, so at +1 the further holes are on the host's atoms. Only the nearest neighbours are listed, so longer bonds may be left out. HSE06 often makes so wide a gap too narrow, by a few tenths of an eV or, in the widest, by over 2 eV, so levels may lie further from one edge or both than is given, and one just inside the true gap may be missed. The edges' error also passes into the formation energies of charged states, and of those with a shallow or localised carrier.", "With two or more holes, this defect may have a lower structure than the search found, since two O atoms can then bond, and not every pair was tried. So the values that this is likeliest to change aren't given, and the others are for the structures that were found."]}, "run_times": {"this_property": ["Our DFT code, r²SCAN single point (23 atoms, 36 k-points): 14 s on 4 vCPUs (AMD EPYC).", "Our DFT code, HSE06 single point with band energies (23 atoms, 36 k-points, bands at 1 k-point): 1.8 min on 16 vCPUs (AMD EPYC).", "Our DFT code, r²SCAN single point with band energies (23 atoms, 72 k-points, bands at 4 k-points): 20 s on 4 vCPUs (AMD EPYC).", "Our DFT code, r²SCAN DFPT Γ-point phonons, permittivity and Born charges with their ground state (23 atoms, 36 k-points, further k-points of its own for the field's response): 80 s on 16 vCPUs (AMD EPYC).", "pydefect, finite-size charge corrections, 14 runs: 2 to 4 s each on 4 vCPUs, summing to 35 s.", "Our DFT code, r²SCAN single point, 4 runs (69 atoms, 1 k-point): from 16 s (charged cell) to 79 s (spin-polarised) on 4 vCPUs (Intel Xeon), summing to 2.6 min.", "Its runs, timed or not, include those on the perfect crystal, and any on an element, but not those behind its hull of competing phases."]}}